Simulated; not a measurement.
{"material": "amorphous SiO₂/largely crystalline HfO₂ with an oxide layer of 50% Dy and 50% Ge", "family": "dipole layers between amorphous silica and largely crystalline hafnia", "design": {"dopant": "Ge", "codopant": "Dy", "share": 50}, "added_cations_1e14_per_cm2": {"Dy": 3.63, "Ge": 3.63}, "method": "Learned potentials made this structure. NEP89 quenched the two films, and PET-MAD relaxed them, and then, with every mass set to 25 u, melted the middle of the stack at 5000 K, held it at 3200 K for 4.5 ps, cooled it to 1400 K in 9 ps and then to 100 K, and relaxed it. r²SCAN in our DFT code at 500 eV (PAW, Γ point, dipole correction) then relaxed it for up to 12 steps, towards 0.12 eV/Å. Atoms tagged 0 stayed where the potentials put them, and those tagged 2 moved as one body. The undoped stacks' and crystalline oxides' values were calculated beforehand in our DFT code, with the same PAW files. A threshold shift is the vacuum step of a blank, which is the same stack with a layer of HfO₂, less this stack's. The learned potential is poor for open 4f shells, so it melted Y in place of Dy, and only the DFT relaxation tells the two apart. There Dy is trivalent, with its 4f electrons held in the core, so their levels are left out of the gap.", "check_against_measurements": "This method missed its check: for six elements, differences between mean shifts were 0.32 V off, where 0.25 was allowed and predicting no change gives 0.44. That supports a large change's direction, and not its size. The other quantities are unchecked. Measured with Dy alone, in other stacks: about −0.25 V from a 1 nm cap, of which an unknown share reached the interface (Van Elshocht et al., Journal of Vacuum Science and Technology B 27, 209, 2009). No measured shift was compared for Ge.", "limits": "There is no silicon channel, gate metal or fixed charge, and the layer was put at the interface by hand. The potentials have no explicit long-range electrostatics. PET-MAD's energies favour large dipoles more than r²SCAN's do, so it probably exaggerates differences between layers. The slab's free faces can set its gap. The melt's height is fixed by an assumed volume for each oxide, which the added thickness mostly repeats.", "note": "This is one small glass. Its step scatters from glass to glass by 0.6 to 1.2 V, depending on the layer, so only the mean of many is a prediction. A state's shares are as our DFT code divides it among the atoms, and another division would give other shares.", "caution": "Some of these results are doubtful; see the notes after them.", "zero_of_the_shifts": "The blank only adds HfO₂ to HfO₂, which should shift nothing, yet its vacuum step lies 0.26 ± 0.05 V from that of the stack with no layer, for an unknown cause. So the zero of these shifts is unsure by about that much, and those from the blank were mostly more negative than the measured ones. This layer's mean shift is negative from the blank and positive from the stack with no layer, so the calculation doesn't show which way it moves a threshold.", "threshold_shift_of_all_cells_V": {"mean": -0.188, "standard_error": 0.068, "cells": 127, "mean_from_the_stack_with_no_layer": 0.074}, "r2SCAN": {"vacuum_step_hafnia_less_silica_eV": -2.864, "slab_gap_eV": 3.234, "highest_filled_state_shares": {"Si": 0.03, "O": 0.96, "Hf": 0.0, "Dy": 0.01, "Ge": 0.0}, "lowest_empty_state_shares": {"Si": 0.0, "O": 0.47, "Hf": 0.42, "Dy": 0.01, "Ge": 0.1}, "threshold_shift_V": 0.842, "largest_force_left_eV_per_angstrom": 0.116, "dopants": {"Dy": {"effective_coordination_number": 5.13, "oxygen_bond_angstrom": 2.272, "share_of_its_oxygens_on_Si": 0.35, "share_of_its_oxygens_on_Hf": 0.45}, "Ge": {"effective_coordination_number": 4.14, "oxygen_bond_angstrom": 1.78, "share_of_its_oxygens_on_Si": 0.12, "share_of_its_oxygens_on_Hf": 0.56}}, "Si_O_Si_bridges": 44, "oxygens_on_one_Si": 9, "O_O_bonds": 0}, "structure_from_the_learned_potentials": {"cell_angstrom": [10.5, 10.5, 29.0], "elements": "Si O Si O Si O Si Si O O O Si O Si O O O Si O O O O Si O Si O O O O Si O O O O O O Si Si Si Si Si O O O O O Si O O O O O O O O O Si O O O Si Si O O O Si O Si O O Si Si O O Hf Hf O O Hf O Hf O O O O Hf Hf O Hf O Hf O O Hf O O O O O Hf O Hf O O O O Hf O O O O Hf O O Hf O O Hf Hf O O Hf O Hf Hf O Hf O O O Hf O O O Hf O O O O O O Hf Hf O O Dy Dy Ge O Ge O Dy Ge O Ge O O O O O O Dy O O O O", "tags": "0101000011111101111111011001100100101110100001111000001000010100110100101212211221211221122211122111212111112212111122111222121212212212221212221111111111111111111111", "positions_angstrom": [[3.743, 9.258, 7.144], [5.052, 4.512, 10.216], [0.996, 9.025, 6.302], [4.095, 2.273, 11.075], [5.669, 6.847, 7.31], [3.729, 0.395, 7.357], [1.188, 6.043, 5.983], [9.689, 3.949, 5.751], [8.204, 9.249, 15.578], [1.654, 9.139, 12.474], [8.721, 5.315, 12.153], [8.586, 0.251, 8.757], [1.341, 7.699, 10.233], [1.256, 3.527, 10.372], [6.398, 7.084, 8.735], [7.734, 7.498, 13.348], [1.732, 3.391, 11.926], [8.642, 6.933, 12.172], [0.264, 4.712, 9.851], [8.868, 0.426, 10.315], [5.278, 6.296, 12.156], [0.389, 2.184, 10.129], [3.985, 4.706, 6.104], [8.774, 2.744, 11.564], [3.183, 2.714, 12.437], [5.349, 4.508, 5.178], [6.988, 3.467, 7.012], [6.576, 3.907, 12.32], [2.592, 0.928, 12.296], [10.188, 5.199, 8.417], [9.614, 4.097, 7.379], [7.252, 1.24, 16.641], [8.946, 6.193, 8.702], [3.477, 3.138, 6.343], [2.316, 6.631, 12.455], [4.702, 2.614, 8.424], [5.275, 4.693, 11.828], [2.352, 9.903, 16.898], [4.13, 3.248, 9.779], [4.295, 1.884, 7.04], [8.174, 3.856, 12.588], [2.595, 9.152, 5.994], [4.532, 5.652, 7.354], [8.241, 4.316, 5.046], [0.747, 9.041, 7.913], [2.58, 3.648, 9.439], [1.218, 7.65, 11.866], [8.325, 9.08, 8.557], [10.218, 7.386, 12.308], [8.18, 1.117, 6.008], [0.695, 7.567, 5.636], [9.844, 1.242, 8.017], [0.072, 10.287, 5.814], [0.232, 5.026, 5.165], [1.641, 10.229, 10.081], [2.716, 5.594, 5.579], [6.854, 4.629, 5.861], [5.634, 1.477, 6.227], [7.288, 1.22, 8.419], [4.649, 1.419, 16.75], [9.772, 1.103, 6.366], [9.714, 1.576, 11.066], [5.046, 8.304, 6.807], [3.22, 8.6, 8.537], [8.103, 7.547, 10.744], [7.975, 7.49, 9.143], [6.85, 6.189, 6.37], [1.741, 8.871, 9.189], [0.929, 5.877, 7.594], [10.278, 2.436, 5.567], [1.424, 0.051, 11.652], [7.044, 1.832, 6.922], [1.698, 1.313, 19.866], [3.051, 3.083, 21.941], [2.708, 10.038, 19.893], [1.802, 6.575, 23.528], [5.905, 4.83, 23.951], [6.905, 8.164, 19.905], [0.152, 1.517, 18.426], [0.656, 4.826, 23.954], [1.803, 3.077, 23.528], [3.529, 9.681, 18.043], [8.3, 3.077, 21.942], [4.213, 1.296, 20.106], [5.589, 0.186, 14.438], [9.714, 8.325, 22.423], [7.052, 3.078, 23.528], [1.517, 8.377, 20.058], [0.527, 4.94, 17.685], [0.658, 8.326, 23.948], [4.465, 8.329, 22.423], [5.579, 10.079, 22.138], [6.35, 6.169, 18.451], [5.358, 8.134, 18.48], [6.734, 3.327, 18.324], [0.657, 1.328, 23.951], [8.299, 6.581, 21.941], [7.022, 1.397, 20.024], [3.884, 6.623, 18.3], [3.213, 6.84, 16.383], [3.098, 4.831, 23.9], [2.646, 6.606, 19.843], [0.328, 6.574, 22.138], [9.53, 3.225, 18.294], [1.586, 2.91, 17.92], [9.369, 8.379, 20.322], [5.568, 1.525, 18.568], [4.131, 8.373, 20.243], [0.33, 3.078, 22.137], [3.049, 10.077, 21.94], [2.344, 0.69, 15.961], [9.715, 4.826, 22.425], [9.368, 4.839, 20.368], [6.165, 10.062, 18.525], [7.8, 10.001, 19.889], [9.349, 6.608, 18.345], [8.349, 1.331, 23.899], [1.801, 10.076, 23.525], [8.023, 6.404, 19.861], [9.525, 1.33, 20.159], [0.02, 0.671, 12.157], [9.715, 1.328, 22.424], [5.907, 1.328, 23.953], [7.051, 6.578, 23.527], [2.766, 3.146, 19.754], [3.099, 8.328, 23.898], [10.456, 8.254, 18.66], [3.099, 1.33, 23.893], [1.369, 6.913, 17.992], [8.346, 4.829, 23.896], [4.465, 4.829, 22.424], [4.204, 4.911, 20.299], [8.35, 8.328, 23.9], [8.299, 10.079, 21.942], [8.231, 3.141, 19.87], [5.578, 3.078, 22.139], [3.05, 6.578, 21.941], [5.908, 8.331, 23.95], [8.548, 3.364, 14.05], [0.326, 10.077, 22.138], [1.662, 4.838, 19.729], [4.467, 1.328, 22.422], [7.053, 10.078, 23.529], [5.578, 6.58, 22.136], [3.399, 2.248, 14.043], [6.392, 8.491, 14.603], [8.307, 3.406, 16.093], [5.866, 1.56, 15.453], [9.84, 1.261, 16.513], [3.924, 6.823, 13.128], [2.352, 8.636, 15.881], [3.32, 10.368, 14.048], [5.585, 4.658, 19.061], [4.373, 8.494, 13.475], [8.586, 0.048, 16.55], [9.889, 4.83, 16.208], [6.86, 4.696, 20.36], [2.261, 5.011, 16.519], [3.942, 6.117, 14.724], [5.149, 7.922, 16.476], [3.98, 4.19, 12.644], [3.145, 2.982, 16.077], [1.076, 9.994, 17.969], [4.272, 3.437, 18.371], [6.031, 3.252, 15.353], [9.004, 9.878, 18.21]]}, "structure_after_r2SCAN": {"cell_angstrom": [10.5, 10.5, 29.0], "elements": "Si O Si O Si O Si Si O O O Si O Si O O O Si O O O O Si O Si O O O O Si O O O O O O Si Si Si Si Si O O O O O Si O O O O O O O O O Si O O O Si Si O O O Si O Si O O Si Si O O Hf Hf O O Hf O Hf O O O O Hf Hf O Hf O Hf O O Hf O O O O O Hf O Hf O O O O Hf O O O O Hf O O Hf O O Hf Hf O O Hf O Hf Hf O Hf O O O Hf O O O Hf O O O O O O Hf Hf O O Dy Dy Ge O Ge O Dy Ge O Ge O O O O O O Dy O O O O", "tags": "0101000011111101111111011001100100101110100001111000001000010100110100101212211221211221122211122111212111112212111122111222121212212212221212221111111111111111111111", "positions_angstrom": [[3.743, 9.258, 7.144], [4.996, 4.624, 10.115], [0.996, 9.025, 6.302], [4.151, 2.409, 11.075], [5.669, 6.847, 7.31], [3.729, 0.395, 7.357], [1.188, 6.043, 5.983], [9.689, 3.949, 5.751], [8.415, 9.591, 15.426], [1.734, 9.264, 12.488], [8.872, 5.373, 12.184], [8.588, 0.265, 8.768], [1.398, 7.754, 10.288], [1.252, 3.569, 10.362], [6.398, 7.084, 8.735], [7.81, 7.534, 13.363], [1.769, 3.544, 11.903], [8.733, 6.991, 12.179], [0.252, 4.737, 9.857], [8.835, 0.489, 10.331], [5.288, 6.494, 11.954], [0.375, 2.22, 10.19], [3.985, 4.706, 6.104], [8.772, 2.758, 11.694], [3.233, 2.896, 12.393], [5.349, 4.508, 5.178], [6.988, 3.467, 7.012], [6.613, 4.136, 12.175], [2.575, 1.09, 12.254], [10.188, 5.199, 8.417], [9.614, 4.097, 7.379], [7.542, 1.56, 16.533], [8.946, 6.193, 8.702], [3.477, 3.138, 6.343], [2.418, 6.817, 12.593], [4.702, 2.614, 8.424], [5.273, 4.878, 11.703], [2.677, 10.179, 16.876], [4.121, 3.315, 9.729], [4.295, 1.884, 7.04], [8.166, 3.978, 12.582], [2.595, 9.152, 5.994], [4.532, 5.652, 7.354], [8.241, 4.316, 5.046], [0.747, 9.041, 7.913], [2.552, 3.627, 9.397], [1.295, 7.764, 11.922], [8.338, 9.093, 8.586], [10.291, 7.489, 12.359], [8.18, 1.117, 6.008], [0.695, 7.567, 5.636], [9.844, 1.242, 8.017], [0.072, 10.287, 5.814], [0.232, 5.026, 5.165], [1.64, 10.279, 10.068], [2.716, 5.594, 5.579], [6.854, 4.629, 5.861], [5.634, 1.477, 6.227], [7.288, 1.22, 8.419], [4.928, 1.568, 16.844], [9.772, 1.103, 6.366], [9.691, 1.608, 11.11], [5.046, 8.304, 6.807], [3.22, 8.6, 8.537], [8.155, 7.549, 10.749], [7.983, 7.493, 9.143], [6.85, 6.189, 6.37], [1.751, 8.901, 9.194], [0.929, 5.877, 7.594], [10.278, 2.436, 5.567], [1.445, 0.148, 11.637], [7.044, 1.832, 6.922], [2.025, 1.6, 19.831], [3.363, 3.384, 21.905], [3.01, 10.315, 19.866], [2.114, 6.876, 23.491], [6.218, 5.131, 23.915], [7.231, 8.46, 19.877], [0.512, 1.825, 18.354], [0.968, 5.127, 23.918], [2.115, 3.378, 23.491], [3.83, 9.898, 18.033], [8.613, 3.378, 21.906], [4.535, 1.595, 20.094], [5.733, 0.429, 14.427], [10.026, 8.626, 22.387], [7.365, 3.379, 23.492], [1.828, 8.657, 20.023], [0.893, 5.202, 17.61], [0.97, 8.627, 23.912], [4.777, 8.63, 22.387], [5.892, 10.38, 22.102], [6.672, 6.468, 18.422], [5.672, 8.447, 18.454], [7.111, 3.641, 18.254], [0.97, 1.629, 23.914], [8.612, 6.882, 21.905], [7.371, 1.705, 19.993], [4.205, 6.93, 18.268], [3.549, 7.123, 16.337], [3.411, 5.132, 23.864], [2.964, 6.897, 19.8], [0.64, 6.875, 22.102], [9.898, 3.536, 18.272], [1.951, 3.201, 17.891], [9.7, 8.694, 20.277], [5.899, 1.837, 18.567], [4.45, 8.664, 20.227], [0.642, 3.379, 22.101], [3.361, 10.378, 21.904], [2.646, 0.968, 15.954], [10.027, 5.127, 22.388], [9.688, 5.138, 20.343], [6.492, 10.369, 18.516], [8.139, 10.294, 19.826], [9.669, 6.885, 18.316], [8.662, 1.632, 23.863], [2.113, 10.377, 23.489], [8.339, 6.7, 19.822], [9.861, 1.606, 20.089], [0.009, 0.68, 12.171], [10.027, 1.629, 22.388], [6.219, 1.629, 23.917], [7.363, 6.88, 23.49], [3.094, 3.429, 19.709], [3.412, 8.629, 23.862], [10.773, 8.531, 18.608], [3.411, 1.631, 23.857], [1.692, 7.189, 17.944], [8.659, 5.13, 23.86], [4.777, 5.13, 22.388], [4.537, 5.234, 20.268], [8.662, 8.629, 23.864], [8.611, 10.38, 21.906], [8.582, 3.43, 19.827], [5.891, 3.379, 22.103], [3.362, 6.879, 21.905], [6.22, 8.632, 23.914], [8.386, 3.551, 14.109], [0.638, 10.378, 22.102], [2.0, 5.123, 19.687], [4.779, 1.629, 22.386], [7.365, 10.379, 23.492], [5.891, 6.881, 22.1], [3.502, 2.413, 13.963], [6.57, 8.747, 14.536], [8.572, 3.727, 16.141], [6.063, 1.762, 15.468], [10.115, 1.551, 16.488], [4.09, 7.084, 13.065], [2.666, 8.915, 15.853], [3.454, 10.594, 13.975], [5.918, 4.957, 19.03], [4.561, 8.754, 13.38], [8.865, 0.329, 16.452], [10.244, 5.038, 16.135], [7.185, 4.973, 20.328], [2.638, 5.28, 16.49], [4.305, 6.425, 14.68], [5.463, 8.22, 16.458], [4.025, 4.382, 12.598], [3.581, 3.284, 15.949], [1.391, 10.278, 17.942], [4.65, 3.726, 18.377], [5.871, 3.472, 15.411], [9.27, 10.091, 18.095]]}, "notes_on_the_results": {"known_limit": "Where our DFT code holds a lanthanide's 4f shell in the core, it uses pslibrary's PAW files with an added f projector. That projector was set by agreement with VASP, so a repeat in VASP isn't wholly independent. "}, "run_times": ["melt and quench of 2 cells with the learned potential PET-MAD, 64 runs (166 atoms): 1,964 to 5,375 s each on 4 vCPUs (AMD EPYC, Intel Xeon).", "r²SCAN relaxation in our DFT code, 128 runs (166 atoms): 105 to 1,311 s each on 16 vCPUs (AMD EPYC, Intel Xeon).", "HSE06 single point in our DFT code, 4 runs (166 atoms): 472 to 553 s each on 16 vCPUs (AMD EPYC)."]}